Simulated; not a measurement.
{"formula": "Y2Zn16In", "space_group": "R3m", "property": "electric field gradients and quadrupole couplings", "method": {"name": "r²SCAN", "program": "dft", "known_error": "In our tests on 74 crystals, 83 quadrupole couplings of various elements lay typically 10% from the measured ones, and within 25% four times in five, though small ones can be far off."}, "notes": ["The gradients are for atoms at rest. Vzz is the tensor's principal value of largest size. A coupling is the size of eQVzz/h, for the isotope's tabulated quadrupole moment Q (Stone, IAEA, INDC(NDS)-0833, 2021). A site's number counts its element's sites in the structure's order.", "Spin–orbit coupling is left out, which can move the gradients at and beside In. In our tests it moved some heavy elements' by next to nothing, and Bi's in Bi₂Se₃ by over half."], "caution": "Some of these results are doubtful; see the notes after them.", "values": {"sites": {"Y1": {"Vzz_1e21_V_per_m2": 0.5, "asymmetry": 0.0}, "Y2": {"Vzz_1e21_V_per_m2": -0.23, "asymmetry": 0.0}, "Zn1": {"Vzz_1e21_V_per_m2": -2.49, "asymmetry": 0.0, "isotope": "67Zn", "quadrupole_coupling_size_MHz": 7.35, "highest_NQR_line_MHz": 2.2}, "Zn2": {"Vzz_1e21_V_per_m2": -1.43, "asymmetry": 0.34, "isotope": "67Zn", "quadrupole_coupling_size_MHz": 4.22, "highest_NQR_line_MHz": 1.24}, "Zn3": {"Vzz_1e21_V_per_m2": 1.36, "asymmetry": 0.03, "isotope": "67Zn", "quadrupole_coupling_size_MHz": 4.0, "highest_NQR_line_MHz": 1.2}, "Zn4": {"Vzz_1e21_V_per_m2": 1.22, "asymmetry": 0.42, "isotope": "67Zn", "quadrupole_coupling_size_MHz": 3.61, "highest_NQR_line_MHz": 1.05}, "Zn5": {"Vzz_1e21_V_per_m2": 3.22, "asymmetry": 0.88, "isotope": "67Zn", "quadrupole_coupling_size_MHz": 9.49, "highest_NQR_line_MHz": 2.56}, "In": {"Vzz_1e21_V_per_m2": -10.6, "asymmetry": 0.0, "Vzz_axis": "along c (towards a neighbouring Zn)", "isotope": "115In", "quadrupole_coupling_size_MHz": 198, "highest_NQR_line_MHz": 32.9}}}, "structure": {"cell": {"a": 8.963, "c": 13.022}, "sites": [["Y", "3a", 0, 0, 0], ["Y", "3a", 0, 0, 0.3241], ["Zn", "3a", 0, 0, 0.5543], ["Zn", "9b", 0.161, 0.839, 0.493], ["Zn", "9b", 0.1624, 0.8376, 0.1481], ["Zn", "9b", 0.1747, 0.8253, 0.8395], ["Zn", "18c", 0.0004, 0.3027, 0.6596], ["In", "3a", 0, 0, 0.7591]], "relaxed_in": "r²SCAN", "starting_structure": "a calculated one from the Alexandria database"}, "ground_state": {"method": "r²SCAN", "program": "dft", "energy_above_hull_meV_per_atom": 11, "magnetic_order": "none"}, "notes_on_the_results": {"notes": ["By Löwdin's projections, In's p orbital along the axis of Vzz holds 1.25 electrons, and the two across it 1.19 each on average. These counts move charge from anions to cations, so they compare only between sites with like neighbours, and to about 0.03 electron. In our tests an imbalance of under 0.2 electron followed the gradient poorly.", "At Y1, Y2, Zn1, Zn2, Zn3, Zn4 and Zn5, a coarser mesh of k-points may change the gradient by up to a quarter, or by 0.04 × 10²¹ V/m² where it is small.", "Where the asymmetry is near 1, Vzz's sign and axis say little."]}, "run_times": {"this_property": ["r²SCAN single point with electric field gradients, 2 runs (19 atoms): 32 s (400 k-points) and 44 s (720 k-points) on 16 vCPUs (AMD EPYC).", "r²SCAN single point (19 atoms, 400 k-points): 30 s on 16 vCPUs (AMD EPYC).", "Together these used 28 vCPU-minutes."]}}